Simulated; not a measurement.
{"formula": "CaS", "space_group": "Fm-3m", "property": "point defect", "of": {"defect": "N on S's site"}, "method": {"name": "r²SCAN supercell at one k-point, searched from several starting structures in PBEsol, corrected for its size, and set against HSE06's band edges", "program": "VASP 6.6.1, with our DFT code for the band edges and the permittivity, our DFT code for the search for higher spins, and pydefect 0.10.1 for the correction", "known_error": "Twenty-four acceptors' levels were 0.26 eV from measured ones on average, and mostly too deep; formation energies were 0.5 eV off for Schottky and Frenkel pairs, nearly all in halides, and a like calculation of neutral oxygen vacancies was 0.8 eV off."}, "notes": ["The remaining notes are on the crystal's structure and ground state.", "The gap in r²SCAN is typically 20 to 30% too narrow, by our tests."], "values": {"host_band_gap_eV": 3.42, "stable_charges": [2, 0, -1], "further_charges_may_be_stable": true, "transition_levels": [{"charges": "+2/0", "above_valence_band_eV": 0.59, "below_conduction_band_eV": 2.82}, {"charges": "0/-1", "above_valence_band_eV": 1.41, "below_conduction_band_eV": 2.01}], "formation_energy_with_fermi_level_at_valence_band_top_eV": {"+3": 0.46, "+2": 0.45, "+1": 1.13, "0": 1.64, "-1": 3.04}, "formation_energy_with_fermi_level_in_mid_gap_eV": 1.34, "growth_for_these_energies": {"favours_the_defect": "most", "chemical_potentials_from_elements_at_0_K_eV": {"N": -1.03, "S": -4.02}, "in_equilibrium_with": ["N₂ gas at 1000 K and 1 bar", "solid Ca₃N₂ from the Materials Project"]}, "unpaired_electrons": {"+2": 1, "0": 1, "-1": 0}, "capture_of_a_carrier": {"charge_before": 0, "captures": "electron", "zero_phonon_line_eV": 2.01, "relaxation_energy_eV": 0.76, "mean_phonon_energy_meV": 29, "huang_rhys_factor": 26.1, "classical_barrier_to_nonradiative_capture_eV": 0.51, "emission_peak_if_radiative_eV": 1.24, "emission_width_at_300_K_eV": 0.49}}, "structure": {"cell": {"a": 5.696}, "sites": [["Ca", "4a", 0, 0, 0], ["S", "4b", 0.5, 0.5, 0.5]], "relaxed_in": "r²SCAN", "starting_structure": "a measured one from the Crystallography Open Database"}, "ground_state": {"method": "r²SCAN", "program": "our DFT code", "energy_above_hull_meV_per_atom": 0, "magnetic_order": "none"}, "notes_on_the_results": {"notes": ["Charges from +3 to −1 were calculated, in a supercell of 54 atoms whose images lie 12.1 Å apart. There, at one mean-value k-point, away from Γ, VASP relaxed 19 defect structures with PBEsol, and then, with r²SCAN, the best at each charge that the defect held. A relaxation stops, often at its first step in the second functional, once it is predicted to gain under 4 meV more in the first or 8 meV in the second, and that gain is counted. One that runs out of steps may have up to 50 meV left. The size correction (after Kumagai and Oba) uses a static permittivity of 10.8.", "Aligned by the mean electrostatic potential, HSE06's valence-band top lies 0.39 eV below r²SCAN's, and its conduction-band bottom 0.22 eV above r²SCAN's, whose gap is 2.80 eV with the supercell's settings. Unless it is said below, a deep level stays put while those edges move, so its depth changes by that edge's shift.", "The level (+2/0) takes more than one electron at once, but there the charge +1 lies 0.08 eV higher, so near that a negative U isn't shown.", "At a charge of −1, it has 6 Ca at 2.56 Å, where S had 6 Ca at 2.85 Å. At a charge of 0, with one unpaired electron and 88% of the atoms' spin on one N, it has 6 Ca at 2.69 to 2.72 Å, where S had 6 Ca at 2.85 Å. At a charge of +2, with one unpaired electron and 76% of the atoms' spin on one N, it has 1 S at 1.68 Å and 2 Ca at 2.30 Å, where S had 6 Ca at 2.85 Å (of which 4 Ca are now 3.60 to 4.80 Å away), and lies 2.1 Å off the site.", "Where a closed shell's last filled and first empty orbitals lay close in energy and were at least partly localised, our DFT code relaxed it in r²SCAN both without spin and as a triplet. For the charge of +3, where they lay 0.25 eV apart, the triplet was then relaxed in VASP too, and there it lies 0.45 eV lower than the closed shell, and so takes its place. No state with opposed spins and no net moment was sought.", "At a charge of 0 the defect can capture an electron from the conduction-band bottom, which frees 2.01 eV. The atoms then move, by 2.5 amu^½ Å in mass-weighted distance, and give 0.76 eV to phonons, so the emission peaks at 1.24 eV. Of that relaxation, 0.23 eV is the correction for the cell's size, mostly for the ions' polarisation beyond it. The motion and its forces are only those within the cell. By the forces that set off that motion, the phonons' mean energy is 29 meV, and so the Huang–Rhys factor is 26. That makes the band 0.35 eV wide at half its height in the cold, and 0.49 eV at 300 K. The two states' parabolas cross 0.51 eV up, which is the classical barrier to capture without light. Any error in HSE06's gap passes into these energies. Stiff modes rule the phonons' mean energy, so the Huang–Rhys factor is a lower bound. In our tests in GaN, this method's emission peaks were 0.15 to 0.9 eV too low.", "N₂ is taken as no richer than at 1000 K and 1 bar, and all else is at 0 K. With the Fermi level less than 0.37 eV below the conduction-band bottom its energy is below zero, so it would form until it had pushed the Fermi level back.", "At a charge of +2 it has moved so far that it is really an interstitial beside a vacancy. Only the nearest neighbours are listed, so longer bonds may be left out. HSE06 often makes so wide a gap too narrow, by a few tenths of an eV or, in the widest, by over 2 eV, so levels may lie further from one edge or both than is given, and one just inside the true gap may be missed. The edges' error also passes into the formation energies of charged states, and of those with a shallow or localised carrier."]}, "run_times": {"this_property": ["Our DFT code, r²SCAN single point (2 atoms, 6×6×6 k-mesh): 4 s on 4 vCPUs (AMD EPYC).", "Our DFT code, HSE06 single point (2 atoms, 6×6×6 k-mesh): 4 s on 16 vCPUs (AMD EPYC).", "Our DFT code, r²SCAN single point with band energies (2 atoms, 7×7×7 k-mesh, bands at 4 k-points): 4 s on 4 vCPUs (AMD EPYC).", "Our DFT code, r²SCAN DFPT Γ-point phonons, permittivity and Born charges with their ground state (2 atoms, 6×6×6 k-mesh, further k-points of its own for the field's response): 8 s on 4 vCPUs (AMD EPYC).", "pydefect, finite-size charge corrections, 25 runs: 1 to 3 s each on 4 vCPUs, summing to 51 s.", "Our DFT code, r²SCAN relaxation of a supercell's atoms, to compare its spins, 2 runs (54 atoms, 1 k-point): 62 s (3 steps) and 2.8 min (spin-polarised, 4 steps) on 4 vCPUs (Intel Xeon).", "Its runs, timed or not, include those on the perfect crystal, and any on an element, but not those behind its hull of competing phases."]}}